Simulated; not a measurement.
{"step": "AlH3(N(CH3)3)* → AlH3* + N(CH3)3*", "covered_by": "Co*, 16 in the cell, or 17.6 a nm²", "face": "CoAl(110)", "about": "Part of a network of reactions for the thermal atomic layer deposition of CoAl on itself. The slab was cut from the crystal at rev-vdW-DF2's lattice (a = 2.839 Å), and is 6.2 Å thick, with its lowest 50% of atoms held and Al and Co outermost. It's the face that NiAl and RhAl have lowest in rev-vdW-DF2, and its surface energy is 5% above that of CoAl's own lowest, (210), at the middle of the film's range of chemical potentials. In rev-vdW-DF2's tests of this slab with Cl, CO and an adatom, a finer k-mesh than the energies' moved an energy of adsorption by up to 0.02 eV (0.8%), a wider cell (where the site was the same) by 0.006 eV (0.3%), and more held layers by 0.04 eV (1.9%), where the percentages are of those energies' mean size. The clean slab has no moment in rev-vdW-DF2, but r²SCAN+rVV10 has a magnetic state that is 41 meV an atom lower, which isn't used.", "method": "Plane-wave PAW DFT in our DFT code. rev-vdW-DF2 made the structures and vibrations, from starts that learned potentials proposed, and r²SCAN+rVV10, optB88-vdW and RPBE are single points on those structures. optB88-vdW is close kin to rev-vdW-DF2, so their agreement shows little. RPBE has no dispersion, so it binds large fragments too weakly, to the slab and to each other. A star marks what is adsorbed. Energies are electronic, with no zero-point energy unless they say so. PET-MAD ran with D3 dispersion. The slab is Al32Co32, with its lowest 32 atoms held, in a cell of 0.91 nm² by 27.5 Å, with a dipole correction. Its k-mesh is 2×2 shifted for structures and 3×3 shifted for energies, which are extrapolated from a Gaussian smearing of 0.2 eV. Each energy had a search for lower electronic states. rev-vdW-DF2's also tested for a magnet, and the other methods have spin only where it found one. In a bond or a structure the slab's atoms are marked (s) and the layer's (l), and z is from the slab's highest atom under the layer alone. Atoms count as bonded within 1.22 times the sum of their covalent radii plus 0.1 Å, and hollows of different stacking aren't told apart. Wavenumbers are with the slab held still, so by the reduced mass the stretch of a bond to one of its atoms is too low, by up to about half where that atom is much the lighter. The layer is held still too, so the stretch of a heavy atom's bond to one of its light atoms can be several times too low. The layer serves as the surface. Its atoms stay near their places in the lowest arrangement found in which all touch the slab, and none of the slab's moves by over about 1.8 Å. Each energy is taken against that layer alone. Whatever the equation names is added to the whole layer. Whether such a layer would form, or last at a process's temperature, isn't tested here. Each reactant and product is at its lowest found, in a cell of its own with the whole layer. But AlH3(N(CH3)3)* was sought by landing the free molecule, so a lower form may lie behind a barrier. A path may pass through such a form, and the values still count from the given one.", "the_layer_alone_in_rev-vdW-DF2": {"copies_by_their_bonds": {"Co to 2 Al and 2 Co": 16}, "contacts_of_bonding_length_between_copies": {"Co–Co": 32}}, "search": "The learned potential PET-MAD began 36 scans and 80 guesses with the bonds half made, and refined the lowest. Another search began from a low pose of AlH3(N(CH3)3)* that DFT had relaxed, and DFT also tried pulling that apart. DFT tried only the lowest few paths, and a lower one may exist. Moves between sites are taken to be faster than the step.", "known_errors": ["Against 15 barriers of small molecules on Ru, Rh, Ir and NiAl, derived from measurements (three are those of functionals that match molecular beams, one of them RPBE), the mean absolute error was 0.41 eV (46% of the mean size) in rev-vdW-DF2, 0.50 (55%) in r²SCAN+rVV10, 0.35 (39%) in optB88-vdW and 0.16 (18%) in RPBE. On average rev-vdW-DF2 put the 7 from the gas 0.56 eV (77%) too low, the 5 splittings on the surface 0.29 eV (31%) too low and the 3 recombinations 0.28 eV (22%) too high. In rev-vdW-DF2, 29 differences between them of over 0.2 eV (0.87 on average) were 58% off, and 86% had the right sign. So rev-vdW-DF2 missed our pass mark (0.2 eV and 25%, with differences under 50% off and 85% right in sign). RPBE met it. Trends between faces are barely tested. No measured case had a halogen, a precursor or a large ligand, or was on Mo or a silicide.", "In all 26 whole reactions that were checked against tabulated enthalpies (of metal halides, carbonyls and RuO₄), all four methods put the way from the gaseous precursor to the film too far uphill, by a mean 1.6 to 1.9 eV a molecule (47% to 57% of the mean size). Their spread doesn't show this error, and how it's shared among the steps is unknown.", "That check is of clean faces. Among spectators only two values were checked, water's binding among O on Ru and CO's barrier to burning among O on Rh (with 0.44 of a layer, against the measured 0.5), and the mean absolute error was 0.18 eV (20% of the mean size) in rev-vdW-DF2, 0.33 (37%) in r²SCAN+rVV10, 0.18 (21%) in optB88-vdW and 0.27 (30%) in RPBE. These are too few for a pass.", "A lower arrangement may exist. A fragment that is no step's reactant has seldom had such a start.", "Of 161 random states and tops on covered faces, a search twice as long from another seed found one lower by over 0.1 eV for 29 (18%), by 1.12 eV at most, and only a higher one for 25. It found one for 1 of the 2 that had none.", "In 14 random cases with no spin in the narrower cells, VASP's r²SCAN+rVV10 gave the saddles' heights over their two ends within 0.008 eV of this program's on average (1.0% of their mean size), and 0.04 eV at worst."], "outcome": "On the lowest proposed path DFT couldn't converge this step's saddle, so the barrier is only an estimate, which may be too high or too low. The top is no stationary point: DFT relaxed it with its reacting coordinates held where PET-MAD's path was highest, and with springs on any other bond within the adsorbate that was about to part. Its distances from the slab were held too, as a first relaxation slid away from that point or was otherwise unsound. ", "top_above_the_reactants_eV": {"clean": {"rev-vdW-DF2": 0.77, "r²SCAN+rVV10": 0.88, "optB88-vdW": 0.76, "RPBE": 0.59}}, "top_above_the_free_molecule_eV": {"clean": {"rev-vdW-DF2": -2.67, "r²SCAN+rVV10": -3.04, "optB88-vdW": -2.53, "RPBE": -1.88}}, "in_rev-vdW-DF2": {"apart": {"AlH3(N(CH3)3)*": "Al to 4 Co; H to 3 Co; H to 1 Co (×2)"}, "at_the_top": {"bonds_to_the_slab_Å": {"C2–Co(l)": [2.16], "H5–Co(l)": [1.71], "C7–Co(l)": [2.27], "H8–Co(l)": [1.79]}, "own_bonds_Å": {"C2–H5": 1.17, "Al1–N6": 2.18, "C2–N6": 1.46, "N6–C7": 1.47, "C7–H8": 1.15, "N6–C11": 1.47, "Al1–H15": 1.6, "Al1–H16": 1.6, "Al1–H17": 1.61}, "bader_charge_e": -0.1, "bader_charges_e": {"Al1": 2.22, "C2": 0.15, "N6": -1.1, "C7": 0.17, "C11": 0.29}, "work_function_eV": {"the_layer_alone": 5.24, "with_it": 5.23}, "moment_of_the_cell_μB": {"the_layer_alone": 33.8, "with_it": 32.8}, "wavenumbers_cm-1": "32 49 55 72 121 153 166 193 240 284 309 364 369 433 444 471 497 513 729 749 757 814 877 972 1002 1012 1039 1122 1227 1232 1277 1302 1353 1372 1406 1430 1443 1510 1586 1775 1823 1832 2167 2328 2808 2832 2848 2983 2990 3002 3049"}}, "notes": ["Past the top further bonds part, to give AlH* + N(CH3)3* + 2 H*, so the path doesn't end at the equation's products.", "The two faces' tops are bound in unlike ways, so their difference includes a change of path."], "doubts": ["Some of these results are doubtful; see the notes after them."], "notes_on_the_results": {"doubts": ["AlH3(N(CH3)3)* has a moment, but r²SCAN+rVV10 would make the whole slab a magnet. So that method ran without spin, and its energy includes rev-vdW-DF2's change with spin, of -4.13 eV.", "AlH3(N(CH3)3)* has a moment in RPBE that differs from rev-vdW-DF2's by over 2 μB, so that energy may include the slab's own magnetism.", "In rev-vdW-DF2 1 of 6 starts of AlH3(N(CH3)3)* didn't stay as they were. The lowest of those became AlH(N(CH3)3)* + 2 H*, 0.18 eV below the given state, which may be short-lived.", "On PET-MAD 66 of 112 starts of AlH3(N(CH3)3)* broke up, so it may split as it lands. Its state is only the lowest that stayed whole.", "On PET-MAD 21 of 112 starts of AlH3(N(CH3)3)* on the clean face broke up, so it may split as it lands. Its state is only the lowest that stayed whole.", "The top has a moment, but r²SCAN+rVV10 would make the whole slab a magnet. So that method ran without spin, and its energy includes rev-vdW-DF2's change with spin, of -4.79 eV.", "The top has a moment in RPBE that differs from rev-vdW-DF2's by over 2 μB, so that energy may include the slab's own magnetism.", "The layer alone has a moment, but r²SCAN+rVV10 would make the whole slab a magnet. So that method ran without spin, and its energy includes rev-vdW-DF2's change with spin, of -5.00 eV.", "The layer alone has a moment in RPBE that differs from rev-vdW-DF2's by over 2 μB, so that energy may include the slab's own magnetism."]}, "run_times": ["a search for a fragment's layers with the learned potential PET-MAD (85 atoms): 2,120 s on 16 vCPUs (AMD EPYC).", "anneals by molecular dynamics, and relaxations with a learned potential, and not DFT (80 atoms): 112 s on one shared H100.", "relaxations with a learned potential, and not DFT (80 atoms): 1 s on one shared H100.", "rev-vdW-DF2 relaxation of a slab in our DFT code, 4 runs (80 atoms): 163 to 210 s each on 16 vCPUs (AMD EPYC).", "rev-vdW-DF2 single point on a slab in our DFT code, with a search for lower electronic states, 6 runs (80 to 97 atoms): 59 to 505 s each on 16 vCPUs (AMD EPYC, Intel Xeon).", "a search for a fragment's poses with the learned potential PET-MAD (97 atoms): 820 s on 16 vCPUs (AMD EPYC).", "a search for a step's saddles with the learned potential PET-MAD, 2 runs (97 atoms): 2,192 to 3,075 s each on 16 vCPUs (AMD EPYC, Intel Xeon).", "rev-vdW-DF2 search for a saddle and its ends in our DFT code, with the learned potential PET-MAD choosing the steps, 2 runs (97 atoms): 9,980 to 17,158 s each on 16 vCPUs (AMD EPYC, Intel Xeon).", "r²SCAN+rVV10 single point on a slab in our DFT code, with a search for lower electronic states, 2 runs (80 to 97 atoms): 167 to 230 s each on 16 vCPUs (AMD EPYC, Intel Xeon).", "optB88-vdW single point on a slab in our DFT code, with a search for lower electronic states, 2 runs (80 to 97 atoms): 235 to 616 s each on 16 vCPUs (AMD EPYC, Intel Xeon).", "RPBE single point on a slab in our DFT code, with a search for lower electronic states, 2 runs (80 to 97 atoms): 241 to 502 s each on 16 vCPUs (Intel Xeon).", "rev-vdW-DF2 relaxation of a held top in our DFT code, with the learned potential PET-MAD choosing the steps (97 atoms): 996 s on 16 vCPUs (Intel Xeon).", "rev-vdW-DF2 force constants of an adsorbate by finite differences in our DFT code, 3 runs (97 atoms): 2,078 to 2,672 s each on 16 vCPUs (Intel Xeon)."]}